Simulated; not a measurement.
{"formula": "NaCuTiSe3", "space_group": "P2_1/m", "property": "refractive index and optical absorption", "method": {"name": "r²SCAN by independent particles, moved to HSE06's gap, without excitons, local fields, phonons or spin–orbit coupling", "program": "dft", "known_error": "In our tests on 54 crystals with direct gaps over 1.2 eV, it missed the refractive index measured below the gap by 3% on average, while Abbe numbers were about a quarter too high, and absorption near the edge was often only half the measured."}, "notes": ["The onsets share the error of HSE06's gap. In our tests on nine compounds of Cu with an early transition metal, HSE06 was usually too wide, by 0.3 eV on average, and in two such oxides of Ag it was within 0.25.", "The remaining notes are on the crystal's structure and ground state.", "r²SCAN puts Cu's and Ag's filled d levels too high, so such a compound's gap is typically 0.6 to 1.1 eV too narrow, and can close."], "caution": "Some of these results are doubtful; see the notes after them.", "values": {"refractive_index_at_long_wavelengths": 3.27, "electronic_permittivity": 10.7, "refractive_index_at_589_nm": 3.33, "refractive_index_at_589_nm_by_polarisation": {"along b": 3.3, "at 4° from a": 3.03, "nearly perpendicular to the ab plane": 3.64}, "birefringence_at_long_wavelengths": 0.832, "birefringence_at_589_nm": 0.61, "abbe_number": null, "onset_of_direct_absorption_at_1_per_μm_eV": 0.86, "onset_above_band_gap_eV": 0.2, "onset_of_direct_absorption_at_10_per_μm_eV": 1.48, "direct_absorption_at_589_nm_per_μm": 26, "efficiency_of_an_ideal_solar_cell_0.5_μm_thick_by_direct_absorption_percent": 18.3}, "structure": {"cell": {"a": 7.67, "b": 3.716, "c": 9.302, "beta": 108.53}, "sites": [["Na", "2e", 0.2451, 0.25, 0.2802], ["Cu", "2e", 0.081, 0.25, 0.5977], ["Ti", "2e", 0.6917, 0.25, 0.1712], ["Se", "2e", 0.0887, 0.25, 0.8543], ["Se", "2e", 0.559, 0.25, 0.8673], ["Se", "2e", 0.7405, 0.25, 0.4508]], "relaxed_in": "r²SCAN", "starting_structure": "a calculated one from the Alexandria database"}, "ground_state": {"method": "r²SCAN", "program": "dft", "energy_above_hull_meV_per_atom": 0, "magnetic_order": "none"}, "notes_on_the_results": {"notes": ["Every transition is moved up by 0.54 eV, which makes the least direct gap 0.73 eV, as in HSE06. The band gap in HSE06 is 0.65 eV, and without phonons nothing is absorbed between the two.", "The transition across r²SCAN's least direct gap, at Γ, is forbidden or nearly so: its Kane energy 2|p|²/m is under 0.01 eV. The first transition at that point whose mean Kane energy is 1 eV or more lies 0.80 eV higher.", "Some polarisation reaches 1 per μm at 0.81 eV, and at 1.38 eV all of them do, a spread of 0.57 eV. The first polarisation lies along b and the last at 29° from a, 90° apart.", "Up to 8 eV, the mean ε₂, smoothed by 0.1 eV, has peaks of 9.8 at 2.5 eV, 9.6 at 4.0 eV, 6.7 at 5.4 eV and 5.7 at 6.6 eV.", "Light of 589 nm lies above the direct gap, so the index there is the real part of a complex one, which we haven't tested and which can change fast with the wavelength. The mean index doesn't rise from 656 nm to 486, where it is 3.89 and 3.10, so it has no Abbe number.", "Sunlight (AM1.5G) offers 61.1 mA/cm² above the band gap of 0.65 eV, of which a film 500 nm thick on a mirror, with no reflection at its front, absorbs 52.8 by direct transitions. With only the radiative loss of a perfect absorber with that gap, a film's efficiency would be 18.3%. That is as uncertain as the absorption near the edge.", "The shift exceeds the gap that it corrects, so the strength of the absorption near the edge is uncertain."]}, "run_times": {"this_property": ["HSE06 single point with band energies, 2 runs (12 atoms, 70 k-points): 33 s (bands at 2 k-points) and 43 s (bands at 7 k-points) on 16 vCPUs (Intel Xeon).", "HSE06 single point (12 atoms, 70 k-points): 60 s on 16 vCPUs (Intel Xeon).", "r²SCAN single point with independent-particle optics (12 atoms, 140 k-points, 70-point k-mesh for the optics, 147 bands, k·p interpolation between the k-points): 82 s on 4 vCPUs (Intel Xeon).", "r²SCAN single point with independent-particle optics (12 atoms, 140 k-points, 1 k-point for the optics, 26 empty bands): 60 s on 4 vCPUs (Intel Xeon).", "Together these used 46 vCPU-minutes."]}}